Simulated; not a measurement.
{"formula": "LiSCN", "space_group": "Pnma", "property": "phonon spectrum", "method": {"name": "harmonic phonons by finite displacements in r²SCAN+rVV10", "program": "The DFT code for the forces and phonopy 4.13 for the interpolation, with our own scripts for the force constants and sums", "known_error": "In our tests of r²SCAN on insulators without moments, the highest optical frequency at Γ, without any longitudinal shift, was typically 1.3% from the measured one (91 crystals) and the entropy at 298 K 1.2% (62), with nine in ten within about 6 and 4%, but one soft polar mode was 30% too low."}, "notes": ["The force constants are from frozen waves at 10 distinct wavevectors, on a superlattice that is at least 12 Å across.", "The LO–TO splitting is from Born charges and ε∞ found by perturbation theory with r²SCAN.", "The optical frequencies at Γ are without the shift of the longitudinal modes.", "The sums over the modes are given whether or not the crystal survives to each temperature, and leave out anharmonicity and thermal expansion.", "An instability between the calculated wavevectors could be missed, as could a weak one to a uniform strain.", "The Debye temperature is that of a Debye spectrum with the same mean frequency, and can lie far from the usual one, which rests on the sound waves.", "The dispersion's lines are in the reciprocal axes of the conventional cell, and run from Γ up to the wave that doubles the primitive cell. A point with * is interpolated, which is least sure for the lowest branches, and can make a real mode imaginary. At ζ = 0 the longitudinal modes have their shift for that direction.", "Wavevectors q are in the reciprocal axes of the conventional cell.", "The remaining notes are on the crystal's structure and ground state.", "The gap in r²SCAN+rVV10 is typically 20 to 30% too narrow, by our tests."], "values": {"has_imaginary_modes": false, "highest_frequency_cm-1": 2136, "optical_frequencies_at_gamma_cm-1": [63, 74, 75, 91, 102, 105, 108, 112, 127, 157, 159, 160, 162, 181, 190, 190, 191, 196, 197, 227, 230, 231, 233, 234, 236, 331, 356, 380, 394, 489, 490, 493, 495, 506, 507, 509, 513, 820, 824, 827, 827, 2086, 2094, 2100, 2102], "highest_longitudinal_frequency_at_gamma_cm-1": 2136, "frequencies_at_zone_boundary_cm-1": {"q = (1/2, 0, 0)": [38, 38, 52, 52, 68, 68, 77, 77, 101, 101, 133, 133, 159, 159, 161, 161, 185, 185, 194, 194, 197, 197, 229, 229, 234, 234, 234, 234, 366, 366, 398, 398, 490, 490, 494, 494, 507, 507, 521, 521, 822, 822, 827, 827, 2090, 2090, 2112, 2112], "q = (0, 0, 1/2)": [39, 39, 80, 80, 97, 97, 100, 100, 101, 101, 129, 129, 162, 162, 163, 163, 172, 172, 190, 190, 205, 205, 229, 229, 276, 276, 303, 303, 349, 349, 398, 398, 493, 493, 494, 494, 496, 496, 509, 509, 824, 824, 826, 826, 2096, 2096, 2130, 2130], "q = (1/2, 0, 1/2)": [40, 40, 79, 79, 98, 98, 100, 100, 112, 112, 113, 113, 162, 162, 168, 168, 176, 176, 186, 186, 205, 205, 229, 229, 276, 276, 296, 296, 374, 374, 379, 379, 493, 493, 494, 494, 495, 495, 511, 511, 824, 824, 825, 825, 2096, 2096, 2130, 2130], "q = (0, 1/2, 0)": [91, 91, 105, 105, 106, 106, 121, 121, 148, 148, 155, 155, 176, 176, 186, 186, 186, 186, 197, 197, 210, 210, 216, 216, 279, 279, 302, 302, 350, 350, 389, 389, 500, 500, 504, 504, 512, 512, 512, 512, 818, 818, 819, 819, 2066, 2066, 2067, 2067], "q = (1/2, 1/2, 0)": [102, 102, 102, 102, 108, 108, 108, 108, 151, 151, 151, 151, 181, 181, 181, 181, 192, 192, 192, 192, 214, 214, 214, 214, 287, 287, 287, 287, 373, 373, 373, 373, 502, 502, 502, 502, 512, 512, 512, 512, 819, 819, 819, 819, 2067, 2067, 2067, 2067], "q = (0, 1/2, 1/2)": [104, 104, 114, 114, 119, 119, 121, 121, 140, 140, 153, 153, 173, 173, 186, 186, 188, 188, 193, 193, 205, 205, 207, 207, 263, 263, 264, 264, 346, 346, 360, 360, 496, 496, 498, 498, 509, 509, 512, 512, 819, 819, 820, 820, 2080, 2080, 2082, 2082], "q = (1/2, 1/2, 1/2)": [108, 108, 108, 108, 121, 121, 121, 121, 145, 145, 145, 145, 182, 182, 182, 182, 189, 189, 189, 189, 207, 207, 207, 207, 264, 264, 264, 264, 353, 353, 353, 353, 497, 497, 497, 497, 511, 511, 511, 511, 820, 820, 820, 820, 2081, 2081, 2081, 2081]}, "dispersion_cm-1": {"(ζ, 0, 0)": {"ζ = 0": [0, 0, 0, 63, 74, 75, 91, 102, 105, 108, 112, 127, 157, 159, 160, 162, 181, 191, 191, 196, 197, 197, 227, 230, 231, 233, 236, 238, 356, 380, 394, 398, 489, 491, 493, 495, 506, 509, 513, 527, 820, 824, 827, 827, 2086, 2100, 2102, 2117], "ζ = 1/4*": [19, 28, 31, 54, 76, 77, 82, 93, 94, 106, 121, 135, 158, 159, 160, 162, 182, 189, 192, 196, 196, 197, 228, 230, 232, 233, 236, 237, 359, 375, 396, 398, 489, 490, 494, 495, 506, 508, 516, 525, 821, 823, 827, 827, 2087, 2095, 2107, 2116], "ζ = 1/2": [38, 38, 52, 52, 68, 68, 77, 77, 101, 101, 133, 133, 159, 159, 161, 161, 185, 185, 194, 194, 197, 197, 229, 229, 234, 234, 234, 234, 366, 366, 398, 398, 490, 490, 494, 494, 507, 507, 521, 521, 822, 822, 827, 827, 2090, 2090, 2112, 2112]}, "(0, ζ, 0)": {"ζ = 0": [0, 0, 0, 63, 74, 75, 91, 102, 105, 110, 112, 127, 157, 159, 160, 162, 181, 190, 191, 191, 196, 227, 230, 231, 233, 234, 236, 325, 331, 356, 380, 394, 489, 493, 494, 495, 506, 507, 509, 513, 820, 824, 827, 827, 2086, 2094, 2100, 2102], "ζ = 1/4*": [63, 68, 88, 93, 100, 101, 109, 127, 131, 131, 134, 137, 160, 163, 174, 176, 177, 179, 183, 190, 208, 213, 217, 224, 258, 267, 270, 311, 336, 357, 384, 387, 498, 499, 501, 503, 504, 508, 509, 509, 819, 820, 824, 825, 2077, 2079, 2081, 2084], "ζ = 1/2": [91, 91, 105, 105, 106, 106, 121, 121, 148, 148, 155, 155, 176, 176, 186, 186, 186, 186, 197, 197, 210, 210, 216, 216, 279, 279, 302, 302, 350, 350, 389, 389, 500, 500, 504, 504, 512, 512, 512, 512, 818, 818, 819, 819, 2066, 2066, 2067, 2067]}, "(0, 0, ζ)": {"ζ = 0": [0, 0, 0, 63, 74, 75, 91, 102, 105, 108, 112, 127, 157, 159, 160, 162, 181, 190, 191, 193, 196, 197, 227, 230, 233, 234, 236, 331, 348, 356, 380, 416, 489, 491, 493, 495, 506, 507, 513, 514, 820, 824, 827, 827, 2086, 2094, 2100, 2136], "ζ = 1/4*": [30, 49, 63, 70, 71, 83, 94, 96, 97, 103, 131, 136, 153, 156, 159, 161, 174, 180, 191, 198, 201, 203, 229, 234, 253, 257, 269, 332, 336, 356, 388, 405, 491, 491, 494, 495, 500, 502, 510, 512, 822, 825, 827, 827, 2090, 2092, 2117, 2134], "ζ = 1/2": [39, 39, 80, 80, 97, 97, 100, 100, 101, 101, 129, 129, 162, 162, 163, 163, 172, 172, 190, 190, 205, 205, 229, 229, 276, 276, 303, 303, 349, 349, 398, 398, 493, 493, 494, 494, 496, 496, 509, 509, 824, 824, 826, 826, 2096, 2096, 2130, 2130]}}, "density_of_states": {"bin_width_cm-1": 200, "percent_of_modes": [42, 25, 17, 0, 8, 0, 0, 0, 0, 0, 8]}, "mean_frequency_cm-1": 454, "mean_frequency_by_element_cm-1": {"Li": 270, "C": 757, "N": 545, "S": 243}, "debye_temperature_of_the_mean_frequency_K": 871, "widest_gap_cm-1": 1238, "branch_groups": [{"branches": 32, "range_cm-1": [0, 416], "kinetic_energy_percent": {"Li": 37, "S": 31, "N": 22}}, {"branches": 8, "range_cm-1": [489, 527], "kinetic_energy_percent": {"C": 71, "N": 22}}, {"branches": 4, "range_cm-1": [818, 828], "kinetic_energy_percent": {"S": 40, "N": 39, "C": 20}}, {"branches": 4, "range_cm-1": [2066, 2136], "kinetic_energy_percent": {"C": 61, "N": 38}}], "zero_point_energy_meV_per_atom": 84.4, "vibrational_free_energy_meV_per_atom": {"50 K": 84, "100 K": 82, "200 K": 71, "298 K": 52, "600 K": -41, "1000 K": -218}, "vibrational_entropy_J_per_K_mol_atoms": {"50 K": 1.7, "100 K": 6.3, "200 K": 15.2, "298 K": 22.1, "600 K": 36.3, "1000 K": 47.9}, "isochoric_heat_capacity_J_per_K_mol_atoms": {"50 K": 3.9, "100 K": 9.7, "200 K": 15.7, "298 K": 18.6, "600 K": 21.8, "1000 K": 23.4}, "isochoric_specific_heat_at_298_K_J_per_g_K": 1.14, "mean_on_site_force_constant_N_per_m": {"Li": 33, "C": 750, "N": 580, "S": 234}, "rms_displacement_along_one_axis_at_298_K_Å": {"Li": 0.165, "C": 0.121, "N": 0.146, "S": 0.132}, "rms_displacement_along_one_axis_at_0_K_Å": {"Li": 0.102, "C": 0.066, "N": 0.076, "S": 0.062}, "rms_displacement_by_axis_at_298_K_Å": {"Li": {"a": 0.154, "b": 0.179, "c": 0.161}, "C": {"a": 0.119, "b": 0.129, "c": 0.113}, "N": {"a": 0.134, "b": 0.177, "c": 0.122}, "S": {"a": 0.128, "b": 0.15, "c": 0.117}}}, "structure": {"cell": {"a": 12.271, "b": 3.63, "c": 5.246}, "sites": [["Li", "4c", 0.0943, 0.25, 0.041], ["C", "4c", 0.3897, 0.25, 0.1073], ["N", "4c", 0.4429, 0.25, 0.2949], ["S", "4c", 0.314, 0.25, 0.8545]], "relaxed_in": "r²SCAN+rVV10", "starting_structure": "a calculated one from the Materials Project"}, "ground_state": {"method": "r²SCAN+rVV10", "program": "dft", "energy_above_hull_meV_per_atom": 118, "magnetic_order": "none"}, "notes_on_the_results": {"notes": ["The zone's boundary is listed only where a wave doubles the cell. The softest mode there has 56% of its kinetic energy on S, 19% on N and 16% on C, and moves the atoms mostly along b. S moves furthest."]}, "run_times": {"this_property": ["r²SCAN+rVV10 single point (16 atoms, 64 k-points): 15 s on 4 vCPUs (AMD EPYC).", "r²SCAN+rVV10 single point, 88 runs: from 4 s (16 atoms, 64 k-points) to 24 s (64 atoms, 16 k-points) on 16 vCPUs (AMD EPYC), summing to 17 min.", "r²SCAN DFPT permittivity and Born charges with their ground state (16 atoms, 48 k-points, further k-points of its own for the field's response): 10 s on 16 vCPUs (AMD EPYC).", "phonopy, phonon spectrum and thermal properties from given force constants (16 atoms): 5 s on 4 vCPUs (Intel Xeon).", "phonopy, phonon density of states from given force constants (16 atoms): 2 s on 4 vCPUs (Intel Xeon).", "phonopy, phonon dispersion from given force constants (16 atoms): 1 s on 4 vCPUs (Intel Xeon).", "Together these used 4.6 vCPU-hours."]}}